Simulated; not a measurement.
{"formula": "PbCu2O2", "space_group": "C2/c", "property": "the gap and the moments in a hybrid functional", "method": {"name": "a hybrid functional, starting from the crystal as relaxed in r²SCAN", "program": "dft", "settings": {"hybrid": "PBE0"}, "run_in": "PBE0", "as_run": ["The DFT code calculated the crystal as relaxed in r²SCAN, with no atom moved, in PBE0, which has 25% exact exchange at every range, with the rest of exchange and correlation from PBE."], "in_general": "Bands and any moments are made self-consistent in the hybrid from the ground state's magnetic order, with atoms held and without spin–orbit coupling. The less a crystal screens, the more exact exchange it needs. In our tests against 125 nonmagnetic solids' measured gaps, HSE06 was mostly nearer where PBE0 gave under 5 eV, which averaged 0.5 too wide. PBE0 was nearer above. Beyond 6.5 eV both fell short. The DFT code gives the levels and the moments, and our own scripts find the band edges among them.", "caveats": ["Spin–orbit coupling, which is left out, may narrow this gap. In our tests on 186 insulators with lead, pooled over methods from PBE and r²SCAN to hybrids and G₀W₀, it took 0.3 eV off the gap in the median, and up to 1.4."]}, "notes": ["The DFT code calculated the crystal as relaxed in r²SCAN, with no atom moved, in PBE0, which has 25% exact exchange at every range, with the rest of exchange and correlation from PBE."], "structure": {"cell": {"a": 8.125, "b": 8.349, "c": 6.013, "beta": 132.51}, "sites": [["Pb", "4e", 0, 0.3769, 0.25], ["Cu", "4a", 0, 0, 0], ["Cu", "4c", 0.25, 0.25, 0], ["O", "8f", 0.1709, 0.1803, 0.2074]], "relaxed_in": "r²SCAN", "starting_structure": "a measured one from the Crystallography Open Database"}, "values": {"band_gap_by_PBE0_in_eV": 2.27}, "notes_on_the_results": {"notes": ["Band gap (PBE0): 2.27 eV, indirect, from the zone-boundary point k = (0.5, 0.5, 0) to the zone-boundary point k = (0, 1, 0). The least direct gap is 2.42 eV, at the zone-boundary point k = (0, 1, 0). Spin–orbit coupling, which is left out, may narrow this gap. In our tests on 186 insulators with lead, pooled over methods from PBE and r²SCAN to hybrids and G₀W₀, it took 0.3 eV off the gap in the median, and up to 1.4. r²SCAN's own gap is 0.85 eV, from the zone-boundary point k = (0.5, 0.5, −0.5) to the zone-boundary point k = (0, 1, 0), and its least direct gap is 0.99 eV. Here k is in the reciprocal axes of the conventional cell."]}, "run_times": {"this_calculation": ["PBE0 single point (10 atoms, 5×5×5 k-mesh): 17 s on 16 vCPUs (AMD EPYC).", "PBE0 single point with band energies (10 atoms, 5×5×5 k-mesh, bands at 7 k-points): 27 s on 16 vCPUs (AMD EPYC).", "Together these used 12 vCPU-minutes."]}}